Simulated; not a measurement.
{"formula": "V2Pd9Zn", "space_group": "P4/mmm", "property": "magnetic ground state among collinear orders", "method": {"name": "r²SCAN", "program": "dft", "known_error": "On metals of V to Ni other than oxides and halides in our tests, it told rightly whether a magnet has a net moment or is an antiferromagnet in 82 of 96, made strong magnets' net moments 14% too large on average, and gave moments to 13 of 22 that have no magnetic order. Its competing phases and elements may have used any of our builds. Put on one zero, their energies agreed within 0.13 meV per atom in nine of ten, but about one magnetic run in fifty ended in another state."}, "notes": ["The moments are spins alone, and a site's is that within a sphere whose radius is about 0.4 of its atom's shortest bond.", "Plain r²SCAN's moments in the antiferromagnetic metals that we tested were about right where the measured ones are large, but 1 to 2 μB too high where those are about 2 μB or less. Plain r²SCAN also gives moments, small or large, to many metals that have no magnetic order."], "caution": "Some of these results are doubtful; see the notes after them.", "values": {"magnetic_order": "antiferromagnetic", "kind_of_order_is_decided_in_this_method": true, "net_moment_μB_per_formula_unit": 0.0, "site_moments_μB": {"V": [1.62, -1.62]}, "list_of_orders": [{"order": "the ground state's order (spins opposed in all of the V–V pairs at 3.86 Å, all at 4.04 Å and all at 7.67 Å)", "energy_meV_per_magnetic_atom": -45}, {"order": "spins opposed in all of the V–V pairs at 3.86 Å, all at 4.04 Å and none at 7.67 Å", "energy_meV_per_magnetic_atom": -43}, {"order": "spins opposed in all of the V–V pairs at 3.86 Å, none at 4.04 Å and all at 7.67 Å", "energy_meV_per_magnetic_atom": -38}, {"order": "spins opposed in all of the V–V pairs at 3.86 Å, none at 4.04 Å and none at 7.67 Å", "energy_meV_per_magnetic_atom": -25}, {"order": "parallel spins", "energy_meV_per_magnetic_atom": 0}]}, "structure": {"cell": {"a": 3.858, "c": 11.705}, "sites": [["V", "2g", 0, 0, 0.3274], ["Pd", "1c", 0.5, 0.5, 0], ["Pd", "2e", 0, 0.5, 0.5], ["Pd", "2h", 0.5, 0.5, 0.3353], ["Pd", "4i", 0, 0.5, 0.1703], ["Zn", "1a", 0, 0, 0]], "relaxed_in": "r²SCAN", "starting_structure": "a calculated one from the Alexandria database"}, "ground_state": {"method": "r²SCAN", "program": "dft", "energy_above_hull_meV_per_atom": 2}, "notes_on_the_results": {"notes": ["By their coarse meshes of k-points, the list's energies can be several meV off.", "Spins are opposed in all of the V–V pairs at 3.86 Å and in all at 4.04 Å.", "This is the lowest state found from 13 collinear starts. The list's distances and energies, per V, are from rougher runs with fewer k-points, on the structure relaxed from parallel spins. With the full k-points, and relaxed only where that promised a gain, this state lies 50 meV per V below parallel spins. Relaxing this order promised next to no gain, so its structure is the one to which the parallel start relaxed. The list leaves out further states, from −21 up."]}}